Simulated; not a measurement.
{"fragment": "Co(CH3CH(CH3)NCHCNCH(CH3)CH3)", "formula": "CoC8H15N2", "covered_by": "Si*, 20 in the cell, or 12.8 a nm²", "face": "CoSi(100)", "about": "Part of a network of reactions for the thermal atomic layer deposition of CoSi on itself. The slab was cut from the crystal at rev-vdW-DF2's lattice (a = 4.419 Å), and is 7.5 Å thick, with its lowest 50% of atoms held and Co and Si outermost. In rev-vdW-DF2 it had the lowest surface energy, by only 1 to 3%, of 29 endings of 6 low-index faces that aren't polar, each in its smallest cell, at chemical potentials midway between those of the film's equilibria with its two neighbouring solids. In rev-vdW-DF2's tests of this slab with Cl, CO and an adatom, a finer k-mesh than the energies' moved an energy of adsorption by up to 0.008 eV (0.5%), a wider cell (where the site was the same) by 0.005 eV (0.3%), and more held layers by 0.01 eV (0.7%), where the percentages are of those energies' mean size. The clean slab has no moment in rev-vdW-DF2, but r²SCAN+rVV10 has a magnetic state that is 20 meV an atom lower, which isn't used.", "method": "Plane-wave PAW DFT in our DFT code. rev-vdW-DF2 made the structures and vibrations, from starts that learned potentials proposed, and r²SCAN+rVV10, optB88-vdW and RPBE are single points on those structures. optB88-vdW is close kin to rev-vdW-DF2, so their agreement shows little. RPBE has no dispersion, so it binds large fragments too weakly, to the slab and to each other. A star marks what is adsorbed. Energies are electronic, with no zero-point energy unless they say so. PET-MAD ran with D3 dispersion. The slab is Co64Si64, with its lowest 64 atoms held, in a cell of 1.56 nm² by 27.5 Å, with a dipole correction. Its k-mesh is 2×2 shifted for structures and 2×2 shifted for energies, which are extrapolated from a Gaussian smearing of 0.2 eV. Each energy had a search for lower electronic states. rev-vdW-DF2's also tested for a magnet, and the other methods have spin only where it found one. In a bond or a structure the slab's atoms are marked (s) and the layer's (l), and z is from the slab's highest atom under the layer alone. Atoms count as bonded within 1.22 times the sum of their covalent radii plus 0.1 Å, and hollows of different stacking aren't told apart. Wavenumbers are with the slab held still, so by the reduced mass the stretch of a bond to one of its atoms is too low, by up to about half where that atom is much the lighter. The layer is held still too, so the stretch of a heavy atom's bond to one of its light atoms can be several times too low. The layer serves as the surface. Its atoms stay near their places in the lowest arrangement found in which all touch the slab, and none of the slab's moves by over about 1.8 Å. Each energy is taken against that layer alone. Whatever the equation names is added to the whole layer. Whether such a layer would form, or last at a process's temperature, isn't tested here.", "the_layer_alone_in_rev-vdW-DF2": {"copies_by_their_bonds": {"Si to 1 Co and 1 Si": 10, "Si to 2 Co and 2 Si": 4, "Si to 1 Co and 2 Si": 2, "Si to 2 Co and 3 Si": 2, "Si to 1 Si": 2}, "contacts_of_bonding_length_between_copies": {"Si–Si": 28}}, "known_errors": ["Against 9 binding energies of H, O and small molecules on Ru, Rh and Ir, derived from measurements, the mean absolute error was 0.33 eV (29% of the mean size) in rev-vdW-DF2, 0.49 (43%) in r²SCAN+rVV10, 0.33 (29%) in optB88-vdW and 0.29 (25%) in RPBE. In rev-vdW-DF2, all of them were too strong. RPBE's error is mostly that of NH₃ and two alkanes, which it binds too weakly or not at all. In rev-vdW-DF2, 7 differences between them of over 0.2 eV (0.61 on average) were 25% off, and 100% had the right sign. So rev-vdW-DF2 missed our pass mark (0.2 eV and 25%, with differences under 50% off and 85% right in sign). Trends between faces are barely tested. No measured case had a halogen, a precursor or a large ligand, or was on Mo or a compound.", "In all 26 whole reactions that were checked against tabulated enthalpies (of metal halides, carbonyls and RuO₄), all four methods put the way from the gaseous precursor to the film too far uphill, by a mean 1.6 to 1.9 eV a molecule (47% to 57% of the mean size). Their spread doesn't show this error, and how it's shared among the steps is unknown.", "That check is of clean faces. Among spectators only two values were checked, water's binding among O on Ru and CO's barrier to burning among O on Rh (with 0.44 of a layer, against the measured 0.5), and the mean absolute error was 0.18 eV (20% of the mean size) in rev-vdW-DF2, 0.33 (37%) in r²SCAN+rVV10, 0.18 (21%) in optB88-vdW and 0.27 (30%) in RPBE. These are too few for a pass.", "A lower arrangement may exist. A fragment that is no step's reactant has seldom had such a start.", "Of 161 random states and tops on covered faces, a search twice as long from another seed found one lower by over 0.1 eV for 29 (18%), by 1.12 eV at most, and only a higher one for 25. It found one for 1 of the 2 that had none.", "In 14 random cases with no spin in the narrower cells, VASP's r²SCAN+rVV10 gave the saddles' heights over their two ends within 0.008 eV of this program's on average (1.0% of their mean size), and 0.04 eV at worst."], "search": "The learned potential PET-MAD relaxed 112 starts, and then 96 changes to the lowest. Another learned potential relaxed the lowest again, with more starts. DFT relaxed 4 of the proposed structures.", "reaction": "Co(solid) + 8 CH4(g) + 2 NH3(g) → Co(CH3CH(CH3)NCHCNCH(CH3)CH3)* + 11.5 H2(g)", "its_energy_eV": {"covered": {"rev-vdW-DF2": 5.8, "r²SCAN+rVV10": 7.15, "optB88-vdW": 5.56, "RPBE": 8.98, "range": "3.42 eV, 50% of their mean size (1.59 eV without RPBE)", "signs": "agree"}, "clean": {"rev-vdW-DF2": 6.02, "r²SCAN+rVV10": 7.0, "optB88-vdW": 5.96, "RPBE": 9.57}}, "rise_from_the_clean_face_eV": {"rev-vdW-DF2": -0.22, "r²SCAN+rVV10": 0.15, "optB88-vdW": -0.4, "RPBE": -0.59, "range": "0.74 eV, 218% of their mean size (0.55 eV without RPBE)", "signs": "differ"}, "in_rev-vdW-DF2": {"bonded": "Co to 3 Co and 4 Si; N to 1 Si (×2)", "bonded_on_the_clean_face": "Co to 3 Co and 2 Si; N to 1 Co and 1 Si (×2); C to 2 Co", "bonds_to_the_slab_Å": {"Co1–Si(s)": [2.22, 2.29], "Co1–Si(l)": [2.27, 2.8], "Co1–Co(s)": [2.7, 2.74, 2.81], "N12–Si(l)": [1.83], "N16–Si(l)": [1.87]}, "own_bonds_Å": {"C2–C6": 1.53, "C6–C8": 1.53, "C6–N12": 1.49, "Co1–C13": 1.89, "N12–C13": 1.36, "C13–C14": 1.44, "C14–N16": 1.32, "N16–C17": 1.49, "C17–C19": 1.53, "C17–C23": 1.52}, "bader_charge_e": -1.32, "bader_charges_e": {"Co1": -0.18, "C2": 0.02, "C6": 0.32, "C8": 0.02, "N12": -1.39, "C13": 0.27, "C14": 0.52, "N16": -1.37, "C17": 0.32, "C19": 0.02, "C23": 0.02}, "work_function_eV": {"the_layer_alone": 4.61, "with_it": 3.8}, "structure_Å": "Co1 0.00 0.00 1.11; C2 2.29 1.25 5.23; H3 3.09 0.77 4.66; H4 2.74 1.73 6.12; H5 1.61 0.47 5.59; C6 1.58 2.32 4.38; H7 2.34 3.08 4.15; C8 0.46 3.05 5.12; H9 0.89 3.62 5.95; H10 -0.05 3.76 4.44; H11 -0.30 2.38 5.54; N12 1.19 1.80 3.04; C13 0.20 0.92 2.75; C14 -0.63 0.44 3.82; H15 -0.23 0.38 4.83; N16 -1.87 0.01 3.66; C17 -2.66 -0.42 4.85; H18 -3.46 -1.06 4.44; C19 -3.31 0.81 5.49; H20 -3.98 0.50 6.30; H21 -3.90 1.37 4.75; H22 -2.54 1.48 5.91; C23 -1.85 -1.26 5.83; H24 -1.32 -2.06 5.31; H25 -1.13 -0.66 6.41; H26 -2.54 -1.71 6.56; Co(s) 0.20 -1.53 -1.10; Si(s) -0.79 0.71 -0.92; Si(s) 1.78 0.07 -0.22; Co(s) 0.87 2.31 -0.22; Co(s) -2.26 -0.94 -0.13; Si(l) -2.67 -0.01 1.96; Si(l) 0.26 -2.25 1.26; Si(l) 2.22 2.27 1.60"}, "doubts": ["Some of these results are doubtful; see the notes after them."], "notes_on_the_results": {"doubts": ["Co(CH3CH(CH3)NCHCNCH(CH3)CH3)* on the clean face has a moment, but r²SCAN+rVV10 would make the whole slab a magnet. So that method ran without spin, and its energy includes rev-vdW-DF2's change with spin, of -0.00 eV."]}, "run_times": ["a search for a fragment's layers with the learned potential PET-MAD (160 atoms): 7,965 s on 16 vCPUs (AMD EPYC).", "anneals by molecular dynamics, and relaxations with a learned potential, and not DFT (148 atoms): 40 s on one shared H100.", "relaxations with a learned potential, and not DFT, 2 runs (148 to 174 atoms): 2 to 52 s each on one shared H100.", "rev-vdW-DF2 relaxation of a slab in our DFT code, 7 runs (148 to 174 atoms): 66 to 3,163 s each on 16 vCPUs (AMD EPYC, Intel Xeon).", "rev-vdW-DF2 single point on a slab in our DFT code, with a search for lower electronic states, 4 runs (148 to 174 atoms): 201 to 1,193 s each on 16 vCPUs (AMD EPYC, Intel Xeon).", "a search for a fragment's poses with the learned potential PET-MAD (174 atoms): 2,363 s on 16 vCPUs (AMD EPYC).", "r²SCAN+rVV10 single point on a slab in our DFT code, with a search for lower electronic states, 2 runs (148 to 174 atoms): 219 to 559 s each on 16 vCPUs (AMD EPYC, Intel Xeon).", "optB88-vdW single point on a slab in our DFT code, with a search for lower electronic states, 2 runs (148 to 174 atoms): 57 to 204 s each on 16 vCPUs (AMD EPYC, Intel Xeon).", "RPBE single point on a slab in our DFT code, with a search for lower electronic states, 2 runs (148 to 174 atoms): 59 to 70 s each on 16 vCPUs (AMD EPYC, Intel Xeon).", "rev-vdW-DF2 force constants of an adsorbate by finite differences in our DFT code, 5 runs (174 atoms): 1,250 to 2,343 s each on 16 vCPUs (AMD EPYC, Intel Xeon)."]}